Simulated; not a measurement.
{"formula": "SnAs", "space_group": "Fm-3m", "property": "plasma frequency and Fermi velocity", "method": {"name": "r²SCAN", "program": "The DFT code and BoltzTraP2 26.3.1", "known_error": "In our tests on 28 metals, its plasma frequencies missed the measured ones by 13% in the median and were mostly too high, most of all in the magnets Fe and FeSn, at 1.7 and 2.6 times the measured."}, "notes": ["BoltzTraP2 interpolated the bands from 364 irreducible k-points. The sums over the Fermi surface are at 300 K, without spin–orbit coupling. The plasma frequency is Drude's, unscreened. All electrons are taken to have one mean free path λ, which isn't calculated. Correlations that make electrons heavier are left out.", "The remaining notes are on the crystal's structure and ground state.", "A real form can lie above another if it is made at high pressure or temperature. DFT can also misrank two forms, as r²SCAN puts rutile above anatase, and hcp Co above bcc."], "values": {"plasma_frequency_eV": 8.83, "rms_fermi_velocity_1e5_m_per_s": 15.2, "resistivity_times_mean_free_path_1e-16_ohm_m2": 9.62}, "structure": {"cell": {"a": 5.75}, "sites": [["Sn", "4a", 0, 0, 0], ["As", "4b", 0.5, 0.5, 0.5]], "relaxed_in": "r²SCAN", "starting_structure": "a calculated one from the Materials Project"}, "ground_state": {"method": "r²SCAN", "program": "dft", "energy_above_hull_meV_per_atom": 29, "magnetic_order": "none"}, "notes_on_the_results": {"notes": ["The remaining notes are on the crystal's structure and ground state.", "The crystal lies 29 meV per atom above another structure of this formula, one built by analogy with a form of GeAs, in space group C2/m."]}, "run_times": {"this_property": ["r²SCAN single point with band energies, 5 runs (2 atoms, 1,024 k-points): from 3 s (bands at 72 k-points) to 6 s (bands at 364 k-points) on 4 vCPUs, summing to 20 s.", "BoltzTraP2, band interpolation and Boltzmann transport, 3 runs (2 atoms, 1 band): from 5 s (72 irreducible k-points) to 6 s (364 irreducible k-points) on 4 vCPUs, summing to 16 s.", "Together these used 2.4 vCPU-minutes."]}}